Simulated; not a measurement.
{"formula": "NpB2", "space_group": "P6/mmm", "property": "orbital make-up of the electronic states", "method": {"name": "r²SCAN, with Löwdin's projections of the states", "program": "our DFT code", "known_error": "In our tests on 61 crystals, our DFT code and VASP agreed within 0.05 eV on a centre and 1 point on a share nine times in ten, but another choice of orbitals often changes a share by 10 to 60% of itself, and typically moves a centre by 0.1 eV, or by 0.3 for an early metal's d and 0.7 for a metal's p."}, "notes": ["Our DFT code projects the states on free atoms' orbitals, made orthogonal by Löwdin's method, and our own script averages over energy, so counts and shares are approximate.", "A shell's centre is the mean energy of the middle 80% of its filled states, over all its element's atoms, and its marks are the means around their 10% and 90% points. Its count includes its share of the bonds, so a formally empty shell has one too.", "Energies are from the Fermi level, and states are counted down to −12 eV, or −17 for Np 6d and B 2p. A shell may have gaps between its marks, so its centre is a mean and needn't be a level. Weight in a distant band can pull a mark far out, and the centre too.", "In reality the 5f states of Np are much changed by spin–orbit coupling and by correlation, which are left out, so their figures are only a rough guide.", "Densities of states are of both spins, and are converged to about 5%, except beside narrow peaks and in dips. Those at the Fermi level are averaged over about 0.1 eV, so beside a steep edge they take in its tail.", "The rest of the states lies in shells that aren't named, such as most elements' outer s, or in no orbital, as between the atoms. Most metals' empty p shells aren't projected on, so their neighbours' counts and shares take in part of that weight.", "The d shell of Np is wide enough to take in part of the neighbours' states, so its weight in the filled states and at the Fermi level can be too high.", "The remaining notes are on the crystal's structure and ground state.", "A partly filled 5f shell has several states in r²SCAN, and a calculation can end in one that is up to 0.1 eV per atom above the lowest, with another gap and another ranking of the magnetic orders. In our tests, r²SCAN's volumes for metals with moments on uranium, plutonium or americium ran from 6% too small to 15% too large.", "The ground state's moments on neptunium are the spins alone, without the orbital moments that spin–orbit coupling brings. The real moments on neptunium, and their order, may be quite different, and in many such metals they vanish.", "DFT can miss strong correlation in the 5f bands of neptunium, so the real states at the Fermi level may be quite different.", "r²SCAN can give a metal moments that are too large, or that the real one lacks, and can choose the wrong order."], "values": {"filled_shells": {"Np 6d": {"electrons_per_atom": 2.5, "centre_eV": -3.36, "lower_mark_eV": -9.1, "upper_mark_eV": -0.7}, "Np 5f": {"electrons_per_atom": 3.9, "centre_eV": -1.02, "lower_mark_eV": -2.6, "upper_mark_eV": -0.3}, "B 2p": {"electrons_per_atom": 2.2, "centre_eV": -3.48, "lower_mark_eV": -7.8, "upper_mark_eV": -1.0}}, "states_at_the_fermi_level_per_eV_per_atom": 0.59, "mean_states_per_eV_per_atom_in_ranges_from_the_fermi_level": {"−1.5 to 0 eV": 1.02, "−0.3 to 0 eV": 0.66, "0 to 0.3 eV": 0.61, "0 to 1.5 eV": 0.87}, "shares_at_the_fermi_level_percent": {"Np 5f": 67, "B 2p": 17, "Np 6d": 11, "the rest": 5}, "states_at_the_fermi_level_per_eV_per_atom_of_its_element": {"Np 6d": 0.2, "Np 5f": 1.19, "B 2p": 0.15}}, "structure": {"cell": {"a": 3.155, "c": 4.028}, "sites": [["Np", "1a", 0, 0, 0], ["B", "2d", "1/3", "2/3", 0.5]], "relaxed_in": "r²SCAN", "starting_structure": "a measured one from the Crystallography Open Database"}, "ground_state": {"method": "r²SCAN", "program": "our DFT code", "energy_above_hull_meV_per_atom": 0, "magnetic_order": "ferromagnetic"}, "notes_on_the_results": {"notes": ["Within 1.5 eV of the Fermi level the density of states, per eV and atom and averaged over about 0.1 eV, is highest (1.73) at −1.10 eV. It stays above half of that from −1.28 to −0.33 eV. Within 1.5 eV of the Fermi level it is lowest (0.57) at −0.05 eV."]}, "run_times": {"this_property": ["Our DFT code, r²SCAN single point with density of states (3 atoms, 1,521 k-points, 9,216-point k-mesh for the density of states, spin-polarised): 20 s on 4 vCPUs (AMD EPYC)."]}}